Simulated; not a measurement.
{"formula": "LaIr2Ga3", "space_group": "Cmcm", "property": "electric field gradients and quadrupole couplings", "method": {"name": "r²SCAN", "program": "dft", "known_error": "These runs use's own PAW data, which differ from the ground state's."}, "notes": ["The gradients are for atoms at rest. Vzz is the tensor's principal value of largest size. A coupling is the size of eQVzz/h, for the isotope's tabulated quadrupole moment Q (Stone, IAEA, INDC(NDS)-0833, 2021). A site's number counts its element's sites in the structure's order.", "Spin–orbit coupling is left out, which can move the gradients at and beside Ir. In our tests it moved some heavy elements' by next to nothing, and Bi's in Bi₂Se₃ by over half."], "caution": "Some of these results are doubtful; see the notes after them.", "values": {"sites": {"La": {"Vzz_1e21_V_per_m2": -12.0, "asymmetry": 0.23, "isotope": "139La", "quadrupole_coupling_size_MHz": 59.5, "highest_NQR_line_MHz": 12.7}, "Ir": {"Vzz_1e21_V_per_m2": -16.1, "asymmetry": 0.53, "Vzz_axis": "at 45° to its shortest bond (to Ga)", "isotope": "191Ir", "quadrupole_coupling_size_MHz": 318, "highest_NQR_line_MHz": 167}, "Ga1": {"Vzz_1e21_V_per_m2": -9.24, "asymmetry": 0.87, "isotope": "69Ga", "quadrupole_coupling_size_MHz": 38.2, "highest_NQR_line_MHz": 21.4}, "Ga2": {"Vzz_1e21_V_per_m2": -7.69, "asymmetry": 0.77, "isotope": "69Ga", "quadrupole_coupling_size_MHz": 31.8, "highest_NQR_line_MHz": 17.4}}}, "structure": {"cell": {"a": 9.779, "b": 7.917, "c": 5.666}, "sites": [["La", "4c", 0, 0.1537, 0.25], ["Ir", "8e", 0.2889, 0, 0], ["Ga", "4c", 0, 0.5473, 0.25], ["Ga", "8g", 0.177, 0.7818, 0.25]], "relaxed_in": "r²SCAN", "starting_structure": "a calculated one from the Alexandria database"}, "ground_state": {"method": "r²SCAN", "program": "dft", "energy_above_hull_meV_per_atom": 30, "magnetic_order": "none"}, "notes_on_the_results": {"notes": ["By Löwdin's projections in the DFT code, Ir's d orbitals hold 8.09 electrons, and dxy + dx²−y² − (dxz + dyz)/2 − dz² is +0.11, with z along the axis of Vzz. These counts move charge from anions to cations, so they compare only between sites with like neighbours, and to about 0.03 electron. A positive imbalance makes Vzz more positive, but uneven p orbitals, which aren't counted, often outweigh it.", "The gradient at Ir is less sure than the known error says.", "At La, Ga1 and Ga2, a coarser mesh of k-points may change the gradient by up to a quarter, or by 0.04 × 10²¹ V/m² where it is small.", "Where the asymmetry is near 1, Vzz's sign and axis say little."]}, "run_times": {"this_property": ["r²SCAN single point with electric field gradients (12 atoms, 900 k-points): 65 s on 4 vCPUs (Intel Xeon).", "r²SCAN single point with electric field gradients on a coarser k-mesh as a check (12 atoms, 420 k-points): 1.7 min on 4 vCPUs (Intel Xeon).", "r²SCAN single point (12 atoms, 420 k-points): 17 s on 16 vCPUs (AMD EPYC).", "Together these used 16 vCPU-minutes."]}}